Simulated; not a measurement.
{"material": "amorphous SiO₂/largely crystalline HfO₂ with an oxide layer of 50% Al and 50% Lu", "family": "dipole layers between amorphous silica and largely crystalline hafnia", "design": {"dopant": "Al", "codopant": "Lu", "share": 50}, "added_cations_1e14_per_cm2": {"Al": 3.63, "Lu": 3.63}, "method": "Learned potentials made this structure. NEP89 quenched the two films, and PET-MAD relaxed them, and then, with every mass set to 25 u, melted the middle of the stack at 5000 K, held it at 3200 K for 4.5 ps, cooled it to 1400 K in 9 ps and then to 100 K, and relaxed it. r²SCAN at 500 eV (PAW, Γ point, dipole correction) then relaxed it for up to 12 steps, towards 0.12 eV/Å. Atoms tagged 0 stayed where the potentials put them, and those tagged 2 moved as one body. The undoped stacks' and crystalline oxides' values were calculated beforehand in the DFT code, with the same PAW files. A threshold shift is the vacuum step of a blank, which is the same stack with a layer of HfO₂, less this stack's.", "check_against_measurements": "This method missed its check: for six elements, differences between mean shifts were 0.32 V off, where 0.25 was allowed and predicting no change gives 0.44. That supports a large change's direction, and not its size. The other quantities are unchecked. Measured with Al alone, in other stacks: +40 mV for each 10¹⁴/cm² (Suarez-Segovia et al., IEEE Electron Device Letters), and +0.12 V for 0.56 nm of its oxide (Zheng et al., IEEE Transactions on Electron Devices, 2022). No measured shift was compared for Lu.", "limits": "There is no silicon channel, gate metal or fixed charge, and the layer was put at the interface by hand. The potentials have no explicit long-range electrostatics. PET-MAD's energies favour large dipoles more than r²SCAN's do, so it probably exaggerates differences between layers. The slab's free faces can set its gap. The melt's height is fixed by an assumed volume for each oxide, which the added thickness mostly repeats.", "note": "This is one small glass. Its step scatters from glass to glass by 0.6 to 1.2 V, depending on the layer, so only the mean of many is a prediction. A state's shares are as the DFT code divides it among the atoms, and another division would give other shares.", "zero_of_the_shifts": "The blank only adds HfO₂ to HfO₂, which should shift nothing, yet its vacuum step lies 0.26 ± 0.05 V from that of the stack with no layer, for an unknown cause. So the zero of these shifts is unsure by about that much, and those from the blank were mostly more negative than the measured ones. This layer's mean shift is negative from the blank and positive from the stack with no layer, so the calculation doesn't show which way it moves a threshold.", "threshold_shift_of_all_cells_V": {"mean": -0.135, "standard_error": 0.084, "cells": 128, "mean_from_the_stack_with_no_layer": 0.13}, "r2SCAN": {"vacuum_step_hafnia_less_silica_eV": 0.933, "slab_gap_eV": 3.241, "highest_filled_state_shares": {"O": 0.96, "Si": 0.0, "Hf": 0.04, "Al": 0.0, "Lu": 0.0}, "lowest_empty_state_shares": {"O": 0.65, "Si": 0.3, "Hf": 0.02, "Al": 0.0, "Lu": 0.03}, "threshold_shift_V": -2.755, "largest_force_left_eV_per_angstrom": 0.106, "dopants": {"Al": {"effective_coordination_number": 4.2, "oxygen_bond_angstrom": 1.796, "share_of_its_oxygens_on_Si": 0.13, "share_of_its_oxygens_on_Hf": 0.93}, "Lu": {"effective_coordination_number": 4.82, "oxygen_bond_angstrom": 2.188, "share_of_its_oxygens_on_Si": 0.42, "share_of_its_oxygens_on_Hf": 0.74}}, "Si_O_Si_bridges": 43, "oxygens_on_one_Si": 10, "O_O_bonds": 0}, "structure_from_the_learned_potentials": {"cell_angstrom": [10.5, 10.5, 29.0], "elements": "O O Si O O O O O O Si Si Si Si O O Si O Si O O O Si Si O O Si O O Si O O O O Si O Si Si O O Si O O O O O O O O Si O O O Si O O O O Si Si Si Si O Si Si O O O O O Si O O Hf O O Hf O Hf Hf O O O Hf Hf O O Hf O Hf O Hf O O O Hf O Hf O O O O O Hf O O O O O O O O O O O O O O O O Hf O O Hf Hf O O O Hf O O Hf Hf O O O Hf O O Hf Hf O Hf Hf Hf Al Al O O O O O Lu O O Al Lu Al O O Lu O O O Lu", "tags": "11001001010010001110111011101010100111100110100101100101011000010011101021212121212121112222221211111221222211121111211111121122221122221221212211111111111111111111", "positions_angstrom": [[10.433, 8.67, 15.597], [4.366, 8.456, 10.018], [0.344, 5.976, 6.319], [9.718, 9.804, 5.507], [3.818, 2.21, 9.97], [4.152, 6.838, 8.006], [7.251, 0.693, 5.392], [6.933, 5.848, 11.76], [0.529, 8.757, 7.626], [8.35, 9.741, 10.82], [0.458, 9.596, 8.998], [3.5, 6.407, 6.579], [5.407, 5.34, 11.934], [6.832, 5.11, 6.869], [0.654, 3.058, 8.05], [5.507, 4.121, 6.737], [7.057, 10.054, 9.885], [9.849, 4.859, 13.533], [9.502, 5.544, 12.029], [6.113, 8.684, 8.011], [1.221, 2.349, 10.625], [5.169, 3.058, 9.728], [8.217, 5.147, 11.073], [4.323, 5.068, 6.122], [0.465, 9.964, 12.458], [1.813, 9.614, 11.631], [4.238, 2.685, 14.859], [5.189, 3.599, 8.245], [0.348, 2.078, 9.282], [5.562, 2.706, 5.865], [6.544, 2.193, 9.885], [8.28, 10.356, 7.595], [8.247, 8.842, 12.12], [6.818, 10.139, 8.278], [4.544, 0.043, 5.475], [2.749, 1.991, 11.157], [4.53, 2.885, 13.279], [5.347, 9.074, 12.368], [9.555, 9.416, 9.832], [5.759, 1.071, 6.028], [3.595, 9.379, 7.626], [4.442, 6.593, 11.927], [8.154, 5.393, 9.43], [9.48, 6.137, 7.248], [5.086, 4.478, 13.31], [8.721, 3.647, 7.599], [3.735, 7.748, 5.617], [1.548, 9.162, 10.079], [0.486, 8.895, 5.992], [9.281, 2.119, 9.66], [5.128, 4.304, 10.735], [1.92, 6.02, 6.796], [4.563, 8.34, 8.43], [7.398, 2.202, 14.778], [1.916, 9.595, 5.547], [8.264, 0.868, 11.568], [0.292, 7.362, 5.422], [4.281, 8.188, 11.629], [7.973, 2.208, 10.579], [8.717, 0.44, 6.123], [3.476, 9.358, 5.997], [0.119, 4.393, 5.84], [10.071, 3.192, 6.834], [7.666, 3.692, 15.366], [9.642, 1.796, 6.122], [0.574, 0.648, 8.622], [2.762, 8.453, 12.2], [2.729, 0.455, 11.574], [3.068, 2.89, 12.475], [8.234, 5.179, 7.736], [10.32, 1.38, 15.018], [5.866, 0.78, 7.625], [6.679, 5.917, 22.082], [2.367, 3.036, 19.405], [4.93, 7.031, 21.791], [8.59, 1.001, 15.978], [6.678, 4.544, 23.554], [4.137, 0.701, 15.919], [1.432, 3.254, 23.182], [8.117, 3.542, 11.446], [3.181, 4.545, 23.553], [6.558, 0.38, 19.939], [8.43, 8.504, 23.178], [6.296, 4.934, 18.234], [1.433, 9.759, 21.595], [2.452, 0.769, 14.942], [8.389, 10.247, 19.173], [5.544, 6.847, 17.342], [3.179, 5.917, 22.079], [3.179, 9.794, 23.554], [10.18, 0.671, 22.078], [10.18, 4.547, 23.555], [3.18, 2.104, 23.608], [6.68, 7.354, 23.607], [0.47, 9.183, 17.41], [1.431, 4.508, 21.598], [9.139, 8.39, 14.103], [8.76, 3.224, 16.546], [6.717, 5.979, 19.928], [7.606, 7.914, 15.035], [5.69, 10.304, 15.063], [8.428, 4.509, 21.599], [8.43, 3.253, 23.181], [7.477, 10.334, 17.26], [10.18, 2.106, 23.606], [3.179, 7.353, 23.604], [4.93, 1.782, 21.791], [10.18, 7.357, 23.606], [1.824, 0.151, 17.898], [4.227, 9.579, 17.102], [0.097, 3.4, 13.447], [8.428, 9.758, 21.594], [9.515, 8.532, 18.648], [10.235, 6.034, 19.99], [4.254, 4.729, 17.884], [3.571, 0.563, 19.819], [8.429, 7.033, 21.79], [2.914, 5.937, 19.794], [10.062, 0.679, 19.976], [4.355, 2.421, 19.281], [2.039, 8.217, 18.182], [4.327, 1.896, 17.451], [1.52, 2.503, 15.098], [6.68, 0.668, 22.081], [1.134, 2.637, 16.948], [0.093, 6.033, 14.426], [10.179, 9.797, 23.547], [1.431, 8.504, 23.178], [4.93, 9.755, 21.597], [1.431, 1.785, 21.791], [8.468, 6.898, 19.485], [0.837, 1.733, 18.723], [4.931, 4.506, 21.596], [6.681, 2.104, 23.607], [6.68, 9.795, 23.553], [4.93, 8.501, 23.18], [0.586, 5.356, 17.337], [8.43, 1.785, 21.79], [3.18, 0.668, 22.082], [1.31, 4.802, 19.497], [1.43, 7.034, 21.789], [3.653, 6.87, 18.135], [10.179, 5.919, 22.082], [4.931, 3.253, 23.18], [9.634, 4.348, 17.628], [5.637, 9.31, 20.0], [4.289, 8.466, 19.334], [8.544, 10.362, 14.212], [6.423, 4.395, 16.11], [6.161, 3.224, 19.13], [8.392, 4.646, 14.277], [6.466, 0.056, 13.173], [8.345, 5.54, 17.963], [10.229, 3.456, 19.019], [3.178, 9.707, 18.609], [6.237, 8.724, 16.511], [1.348, 5.762, 15.763], [7.127, 8.517, 19.387], [2.893, 6.519, 16.24], [9.958, 1.226, 13.027], [9.82, 0.522, 17.578], [5.494, 1.839, 12.588], [2.212, 4.396, 15.065], [4.236, 4.772, 15.74]]}, "structure_after_r2SCAN": {"cell_angstrom": [10.5, 10.5, 29.0], "elements": "O O Si O O O O O O Si Si Si Si O O Si O Si O O O Si Si O O Si O O Si O O O O Si O Si Si O O Si O O O O O O O O Si O O O Si O O O O Si Si Si Si O Si Si O O O O O Si O O Hf O O Hf O Hf Hf O O O Hf Hf O O Hf O Hf O Hf O O O Hf O Hf O O O O O Hf O O O O O O O O O O O O O O O O Hf O O Hf Hf O O O Hf O O Hf Hf O O O Hf O O Hf Hf O Hf Hf Hf Al Al O O O O O Lu O O Al Lu Al O O Lu O O O Lu", "tags": "11001001010010001110111011101010100111100110100101100101011000010011101021212121212121112222221211111221222211121111211111121122221122221221212211111111111111111111", "positions_angstrom": [[10.735, 8.892, 15.453], [4.376, 8.514, 10.009], [0.344, 5.976, 6.319], [9.718, 9.804, 5.507], [3.899, 2.209, 9.973], [4.152, 6.838, 8.006], [7.251, 0.693, 5.392], [6.997, 5.976, 11.67], [0.529, 8.757, 7.626], [8.365, 9.823, 10.81], [0.458, 9.596, 8.998], [3.5, 6.407, 6.579], [5.487, 5.435, 11.846], [6.832, 5.11, 6.869], [0.654, 3.058, 8.05], [5.507, 4.121, 6.737], [7.059, 10.087, 9.877], [10.046, 5.182, 13.301], [9.624, 5.727, 11.765], [6.113, 8.684, 8.011], [1.292, 2.353, 10.616], [5.225, 3.088, 9.732], [8.273, 5.251, 11.002], [4.323, 5.068, 6.122], [0.47, 10.022, 12.427], [1.832, 9.647, 11.632], [4.284, 2.935, 14.816], [5.189, 3.599, 8.245], [0.394, 2.083, 9.287], [5.562, 2.706, 5.865], [6.619, 2.257, 9.844], [8.28, 10.356, 7.595], [8.274, 8.965, 12.132], [6.818, 10.139, 8.278], [4.544, 0.043, 5.475], [2.832, 2.01, 11.158], [4.648, 2.988, 13.243], [5.369, 9.145, 12.38], [9.548, 9.436, 9.812], [5.759, 1.071, 6.028], [3.595, 9.379, 7.626], [4.484, 6.657, 11.866], [8.13, 5.44, 9.37], [9.48, 6.137, 7.248], [5.234, 4.56, 13.205], [8.721, 3.647, 7.599], [3.735, 7.748, 5.617], [1.553, 9.179, 10.08], [0.486, 8.895, 5.992], [9.344, 2.193, 9.681], [5.193, 4.387, 10.661], [1.92, 6.02, 6.796], [4.563, 8.34, 8.43], [7.65, 2.584, 14.542], [1.916, 9.595, 5.547], [8.305, 0.947, 11.518], [0.292, 7.362, 5.422], [4.311, 8.259, 11.631], [8.022, 2.299, 10.577], [8.717, 0.44, 6.123], [3.476, 9.358, 5.997], [0.119, 4.393, 5.84], [10.071, 3.192, 6.834], [7.879, 4.067, 15.149], [9.642, 1.796, 6.122], [0.574, 0.648, 8.622], [2.786, 8.492, 12.199], [2.763, 0.478, 11.56], [3.167, 2.963, 12.431], [8.234, 5.179, 7.736], [10.558, 1.748, 14.811], [5.866, 0.78, 7.625], [6.912, 6.332, 21.829], [2.66, 3.449, 19.179], [5.164, 7.445, 21.538], [8.838, 1.433, 15.81], [6.911, 4.959, 23.301], [4.127, 0.89, 15.876], [1.665, 3.668, 22.929], [8.17, 3.651, 11.416], [3.414, 4.959, 23.3], [6.77, 0.776, 19.697], [8.664, 8.918, 22.924], [6.527, 5.336, 18.013], [1.666, 10.174, 21.342], [2.609, 1.037, 14.629], [8.65, 10.685, 18.957], [5.763, 7.2, 17.155], [3.412, 6.332, 21.826], [3.413, 10.209, 23.301], [10.414, 1.085, 21.825], [10.413, 4.962, 23.301], [3.414, 2.518, 23.355], [6.914, 7.768, 23.354], [0.707, 9.561, 17.218], [1.665, 4.923, 21.345], [9.37, 8.68, 14.032], [8.991, 3.628, 16.329], [6.952, 6.408, 19.684], [7.827, 8.317, 15.016], [5.778, 10.637, 15.042], [8.662, 4.923, 21.346], [8.664, 3.668, 22.928], [7.72, 10.841, 17.094], [10.414, 2.52, 23.353], [3.413, 7.768, 23.351], [5.164, 2.197, 21.538], [10.414, 7.771, 23.352], [2.164, 0.515, 17.544], [4.364, 9.719, 16.972], [0.283, 3.732, 13.229], [8.662, 10.173, 21.341], [9.732, 8.956, 18.451], [10.457, 6.41, 19.722], [4.491, 5.066, 17.673], [3.667, 0.968, 19.624], [8.663, 7.448, 21.537], [3.154, 6.334, 19.537], [10.352, 1.096, 19.716], [4.65, 2.812, 19.085], [2.2, 8.596, 18.103], [4.631, 2.113, 17.324], [1.791, 2.861, 14.813], [6.913, 1.082, 21.828], [1.557, 2.953, 16.686], [0.274, 6.425, 14.108], [10.413, 10.211, 23.294], [1.665, 8.918, 22.925], [5.163, 10.17, 21.344], [1.665, 2.2, 21.538], [8.704, 7.302, 19.246], [1.206, 2.114, 18.488], [5.164, 4.921, 21.343], [6.914, 2.518, 23.354], [6.914, 10.209, 23.3], [5.164, 8.916, 22.927], [0.781, 5.738, 17.016], [8.663, 2.199, 21.537], [3.413, 1.083, 21.829], [1.565, 5.186, 19.277], [1.663, 7.448, 21.536], [3.87, 7.303, 17.9], [10.413, 6.334, 21.829], [5.164, 3.667, 22.927], [9.855, 4.769, 17.404], [5.875, 9.692, 19.771], [4.489, 8.833, 19.218], [8.744, 10.676, 14.118], [6.63, 4.765, 15.881], [6.445, 3.618, 18.898], [8.597, 5.037, 14.069], [6.574, 0.113, 13.172], [8.571, 5.95, 17.73], [10.546, 3.814, 18.706], [3.344, 10.035, 18.518], [6.495, 9.126, 16.521], [1.554, 6.163, 15.472], [7.314, 8.938, 19.014], [3.093, 6.89, 16.022], [10.107, 1.47, 12.883], [10.125, 0.895, 17.338], [5.576, 1.909, 12.555], [2.412, 4.802, 14.755], [4.414, 5.108, 15.556]]}, "run_times": ["melt and quench of 2 cells with the learned potential PET-MAD, 64 runs (164 atoms): 1,995 to 9,779 s each on 4 vCPUs (AMD EPYC, Intel Xeon).", "r²SCAN relaxation, 128 runs (164 atoms): 112 to 1,323 s each on 16 vCPUs (AMD EPYC, Intel Xeon).", "HSE06 single point, 4 runs (164 atoms): 465 to 847 s each on 16 vCPUs (AMD EPYC, Intel Xeon)."]}